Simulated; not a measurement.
{"formula": "Cu9Ti2O6(B2O5)2(BO3)2", "space_group": "P-1", "property": "band gap and magnetic moments under pressure", "method": {"name": "r²SCAN, from cells of slightly less and more volume with the shape and atoms relaxed, at 0 K", "program": "dft", "known_error": "In our tests of r²SCAN on nine mostly stiff crystals without moments, the gap's dE/d ln V was on average 1.0 eV from the measured one and its dE/dP 7 meV per GPa, though a soft crystal's error per GPa can be many times that, and those tests say nothing of a magnet's slopes."}, "notes": ["The remaining notes are on the crystal's structure and ground state.", "r²SCAN can choose the wrong magnetic order, or give one to a crystal that really has none."], "caution": "Some of these results are doubtful; see the notes after them.", "structure": {"cell": {"a": 7.304, "b": 10.648, "c": 11.489, "alpha": 103.82, "beta": 97.05, "gamma": 91.32}, "sites": [["Cu", "2i", 0.0514, 0.2891, 0.309], ["Cu", "2i", 0.0787, 0.2634, 0.8704], ["Cu", "2i", 0.133, 0.9965, 0.3884], ["Cu", "2i", 0.1894, 0.8563, 0.9806], ["Cu", "2i", 0.2395, 0.5031, 0.5136], ["Cu", "2i", 0.33, 0.1314, 0.0084], ["Cu", "2i", 0.3841, 0.0005, 0.6117], ["Cu", "2i", 0.3737, 0.7337, 0.2068], ["Cu", "2i", 0.4307, 0.7172, 0.7111], ["Ti", "2i", 0.1184, 0.5868, 0.9296], ["Ti", "2i", 0.3861, 0.3982, 0.0475], ["B", "2i", 0.0385, 0.5739, 0.3132], ["B", "2i", 0.061, 0.9938, 0.7916], ["B", "2i", 0.1865, 0.76, 0.48], ["B", "2i", 0.3256, 0.2443, 0.5349], ["B", "2i", 0.4262, 0.0053, 0.2074], ["B", "2i", 0.4898, 0.4354, 0.6984], ["O", "2i", 0.0509, 0.1076, 0.2825], ["O", "2i", 0.0463, 0.1028, 0.7464], ["O", "2i", 0.0731, 0.4755, 0.3687], ["O", "2i", 0.0701, 0.4433, 0.7934], ["O", "2i", 0.0958, 0.7125, 0.8442], ["O", "2i", 0.108, 0.6985, 0.3647], ["O", "2i", 0.1196, 0.4171, 0.0175], ["O", "2i", 0.1663, 0.9925, 0.8969], ["O", "2i", 0.1729, 0.7363, 0.0826], ["O", "2i", 0.1949, 0.8916, 0.5041], ["O", "2i", 0.2316, 0.3167, 0.4678], ["O", "2i", 0.2489, 0.6907, 0.5612], ["O", "2i", 0.3142, 0.1131, 0.5065], ["O", "2i", 0.3433, 0.9957, 0.094], ["O", "2i", 0.3456, 0.2552, 0.9104], ["O", "2i", 0.3676, 0.5518, 0.958], ["O", "2i", 0.3847, 0.5496, 0.2011], ["O", "2i", 0.4096, 0.9115, 0.2716], ["O", "2i", 0.4211, 0.278, 0.1407], ["O", "2i", 0.4141, 0.5313, 0.6549], ["O", "2i", 0.4526, 0.8963, 0.7247], ["O", "2i", 0.447, 0.3045, 0.6402]], "relaxed_in": "r²SCAN", "starting_structure": "a measured one from the Crystallography Open Database"}, "values": {"gap_slope_with_pressure_meV_per_GPa": 2.8, "gap_slope_with_log_volume_eV": -0.1, "least_direct_gap_slope_with_log_volume_eV": -0.11, "log_moment_slope_with_log_volume": -0.02, "hydrostatic_bulk_modulus_GPa": 37.6}, "ground_state": {"method": "r²SCAN", "program": "dft", "energy_above_hull_meV_per_atom": 44, "band_gap_eV": 1.28, "magnetic_order": "antiferromagnetic"}, "notes_on_the_results": {"notes": ["With 2% less and more volume (steps of 0.02 in ln V), and the shape and atoms relaxed, in the same magnetic order, the pressure changes by +0.83 and −0.67 GPa, which is a bulk modulus of 37.6 GPa. Each 1% of volume changes a by 0.45%, b by 0.06% and c by 0.55%, and the angles too.", "The r²SCAN gap changes by +1 meV when squeezed and by −3 meV when stretched, so dE/d ln V is −0.10 eV and dE/dP is 2.8 meV per GPa. The two sides differ, so that slope is rough.", "The gap stays direct, so the least direct gap has nearly the same slope.", "The integral of the spin density's size, which is 0.21 μB per atom, changes by +0.04% when squeezed and by −0.06% when stretched, so d ln m/d ln V is −0.02.", "A slope of under 1 eV in the volume is within the method's error, so even its sign is unsure.", "The remaining notes are on the crystal's structure and ground state.", "Without a U, the gap in r²SCAN of a compound with moments on an open d shell can be several times too narrow."]}, "run_times": {"this_property": ["r²SCAN relaxation in a fixed cell, 11 runs (156 atoms, 3×3×3 k-mesh, spin-polarised): from 8.5 min (6 steps) to 37 min (5 steps) on 16 vCPUs, summing to 3.3 h.", "r²SCAN single point with band energies, 3 runs (156 atoms, 3×3×3 k-mesh, bands at 42 k-points, spin-polarised): 12 to 14 min each on 16 vCPUs (Intel Xeon), summing to 39 min.", "Together these used 62 vCPU-hours."]}}